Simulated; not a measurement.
{"formula": "Mo3Te4Se2", "space_group": "P-6m2", "property": "orbital make-up of the electronic states", "method": {"name": "r²SCAN+rVV10, with Löwdin's projections of the states", "program": "our DFT code", "known_error": "In our tests on 61 crystals, our DFT code and VASP agreed within 0.05 eV on a centre and 1 point on a share nine times in ten, but another choice of orbitals often changes a share by 10 to 60% of itself, and typically moves a centre by 0.1 eV, or by 0.3 for an early metal's d and 0.7 for a metal's p."}, "notes": ["Our DFT code projects the states on free atoms' orbitals, made orthogonal by Löwdin's method, and our own script averages over energy, so counts and shares are approximate.", "A shell's centre is the mean energy of the middle 80% of its filled states, over all its element's atoms, and its marks are the means around their 10% and 90% points. Its count includes its share of the bonds, so a formally empty shell has one too.", "Energies are from the valence-band top, and states are counted down to −17 eV. A shell may have gaps between its marks, so its centre is a mean and needn't be a level. Weight in a distant band can pull a mark far out, and the centre too.", "The shares of the highest filled and the lowest empty state are means over any states that are degenerate with them. Those within 0.3 eV can differ, since a flatter band nearby can outweigh that state.", "The rest of the states lies in shells that aren't named, such as most elements' outer s, or in no orbital, as between the atoms. Most metals' empty p shells aren't projected on, so their neighbours' counts and shares take in part of that weight.", "These states are calculated without spin–orbit coupling, which would split Se 4p and Te 5p.", "The remaining notes are on the crystal's structure and ground state.", "With spin–orbit coupling a gap in r²SCAN+rVV10 is usually too narrow, so it needn't be nearer the real one than the gap without."], "caution": "The crystal's structure or ground state is in some doubt; see the notes after the results.", "structure": {"cell": {"a": 3.457, "c": 21.454}, "sites": [["Mo", "1a", 0, 0, 0], ["Mo", "2h", "1/3", "2/3", 0.3162], ["Te", "2g", 0, 0, 0.2311], ["Te", "2g", 0, 0, 0.4014], ["Se", "2h", "1/3", "2/3", 0.0751]], "relaxed_in": "r²SCAN+rVV10", "starting_structure": "a calculated one from the Alexandria database"}, "values": {"filled_shells": {"Mo 4d": {"electrons_per_atom": 5.4, "centre_eV": -2.51, "lower_mark_eV": -6.4, "upper_mark_eV": -0.6}, "Te 5s": {"electrons_per_atom": 1.8, "centre_eV": -11.25, "lower_mark_eV": -12.5, "upper_mark_eV": -6.6}, "Te 5p": {"electrons_per_atom": 4.1, "centre_eV": -3.04, "lower_mark_eV": -5.3, "upper_mark_eV": -0.8}, "Se 4p": {"electrons_per_atom": 4.2, "centre_eV": -3.68, "lower_mark_eV": -5.7, "upper_mark_eV": -1.7}}, "shares_within_0.3_eV_of_the_valence_band_top_percent": {"Mo 4d": 58, "Te 5p": 36, "Se 4p": 1, "the rest": 4}, "shares_within_0.3_eV_of_the_conduction_band_bottom_percent": {"Mo 4d": 84, "Se 4p": 10, "the rest": 6}, "shares_of_the_highest_filled_state_percent": {"Mo 4d": 83, "Te 5p": 14, "the rest": 2}, "shares_of_the_lowest_empty_state_percent": {"Mo 4d": 84, "Se 4p": 9, "the rest": 7}}, "ground_state": {"method": "r²SCAN+rVV10", "program": "our DFT code", "energy_above_hull_meV_per_atom": 39, "magnetic_order": "none"}, "notes_on_the_results": {"notes": ["The remaining notes are on the crystal's structure and ground state.", "In r²SCAN+rVV10, a gap as narrow as this crystal's is often half the real one, or less."]}, "run_times": {"this_property": ["Our DFT code, r²SCAN+rVV10 single point with density of states (9 atoms, 300 k-points, 1,083-point k-mesh for the density of states): 24 s on 16 vCPUs (AMD EPYC)."]}}